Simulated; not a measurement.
{"formula": "ZrCoNiSn", "space_group": "F-43m", "property": "optical response and colour of a metal", "method": {"name": "r²SCAN", "program": "dft", "known_error": "In our tests on 21 metals, its reflectance near 633 nm missed the measured one by 4 percentage points in the median, but by 19 to 28 in copper, TiN and AuAl₂, and in an earlier test by 38 in VN."}, "notes": ["The spectrum is that of independent particles, without local fields or spin–orbit coupling. The free electrons' damping isn't calculated, but taken as 0.1 eV. The transitions between bands are smeared by 0.1 eV, and their lifetimes, which would smooth peaks and dips, are left out.", "A reflectance is a flat surface's at normal incidence, and the colour is that of its mirror reflection in daylight. They and ε are means over polarisations. The film is free-standing and has that mean ε, and the sunlight is AM1.5G. The sphere is far smaller than the wavelength, and a value for a range is a mean over photon energy. The dip is the lowest clear local minimum from 390 to 750 nm, and its place is only rough.", "These are the figures of the magnetic order that is given, and can change much with that order. The plasma energy and colour can be far off if the moments are false. Its magnetic order, with its orbitals, has less symmetry than the structure, and so adds to any difference between polarisations. Domains, or warmth, would average that part out.", "The lowest plasmon is taken as the first energy at which ε₁ rises through zero with an ε₂ under 2, or under 5 if that zero is sharp. The strongest peak of energy loss can lie far higher. Over 8 eV ε₁ often grazes zero, so the plasmon can be many eV wide, and another zero could have counted. Its energy hasn't been tested against measurement.", "The remaining notes are on the crystal's structure and ground state.", "r²SCAN puts the magnetic metals Cr, Fe and Co too low in energy beside many of their compounds, so one that has been made can seem unstable, most of all where that element is among its competing phases.", "r²SCAN can give a metal moments that are too large, or that the real one lacks, and can choose the wrong order."], "caution": "The crystal's structure or ground state is in some doubt; see the notes after the results.", "structure": {"cell": {"a": 6.287}, "sites": [["Zr", "4a", 0, 0, 0], ["Co", "4c", 0.25, 0.25, 0.25], ["Ni", "4d", 0.75, 0.75, 0.75], ["Sn", "4b", 0.5, 0.5, 0.5]], "relaxed_in": "r²SCAN", "starting_structure": "a calculated one from the Open Quantum Materials Database"}, "values": {"unscreened_plasma_energy_of_free_electrons_eV": 1.89, "polarisation_of_plasmon_and_onset": "in the direction in which the crystal conducts best", "lowest_plasmon_eV": 17.09, "interband_onset_eV": null, "reflectance_percent": {"450 nm": 46, "550 nm": 43, "633 nm": 44, "650 nm": 45}, "permittivity_at_633_nm": {"ε1": 6.7, "ε2": 15}, "dip_in_reflectance": {"wavelength_nm": 500, "reflectance_percent": 42}, "interband_ε2": {"0.5 eV": 41, "0.75 eV": 38, "1 eV": 58, "1.25 eV": 23, "1.5 eV": 17, "2 eV": 15, "3 eV": 16, "5 eV": 12}, "colour_CIELAB": {"L*": 72, "a*": 2, "b*": -2, "C*": 3}, "sunlight_absorbed_by_an_opaque_piece_percent": 49, "daylight_through_a_10_nm_film_percent": 29, "width_of_hyperbolic_range_eV": null, "absorption_of_a_small_sphere_in_water_um2_per_um3": {"400 to 700 nm": 11, "700 to 1350 nm": 5.9}, "mean_interband_ε2_from_800_to_2500_nm": 36}, "ground_state": {"method": "r²SCAN", "program": "dft", "energy_above_hull_meV_per_atom": 165, "magnetic_order": "antiferromagnetic"}, "notes_on_the_results": {"notes": ["The free electrons' plasma energy is 1.89 eV (2.1 at 38° from b, 2.1 at 38° from a and 1.3 at 55° from a). The plasmon is given for light polarised in the direction in which the crystal conducts best. That polarisation's ε₁ first rises through zero at 0.44 eV, but with an ε₂ of 38 that is too damped to count as a plasmon. The lowest zero that is sharp, or has little loss, is the plasmon at 17.09 eV.", "Up to 8 eV, the mean ε₂ of the transitions between bands has local peaks of 70 at 0.9 eV and 21 at 3.7 eV. For light polarised in the direction in which the crystal conducts best, the ε₂ of the transitions between bands is already over 1 at 0.3 eV, the lowest energy that is looked at, so no onset is given. A clear window, in which it stays under 1 just above the plasmon, is looked for only where the plasmon lies under 5 eV.", "The absorption of a small sphere of it in water has no strong, clear peak between 0.5 and 5 eV, but rises to 45 μm² per μm³ by 5 eV. The sphere's plasmon needs ε₁ near −3.5 and a small ε₂.", "From 0.3 eV, the lowest energy that is looked at, to 0.44 eV, ε₁ is negative for one polarisation and positive for another, and that is the widest of several such stretches. But to count as hyperbolic it has to be larger in size than ε₂ in both, and no such range is 0.05 eV wide. Within that stretch it comes nearest at 0.30 eV, where ε is −24 + 75i at 45° from a and 66 + 66i at 55° from b.", "The order of its spins splits polarisations that the structure makes alike, so its contrast between polarisations and any hyperbolic range may owe something to that order, and aren't given as values.", "The remaining notes are on the crystal's structure and ground state.", "In its magnetic order, a distortion strains the crystal by up to 0.3% and shifts atoms by up to 0.02 Å, which is averaged out in the structure that is given."]}, "run_times": {"this_property": ["r²SCAN single point with independent-particle optics (8 atoms, 864 k-points, 130 bands, k·p interpolation between the k-points, spin-polarised): 81 s on 16 vCPUs (Intel Xeon)."]}}